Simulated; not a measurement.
{"formula": "C7H8N2OS", "space_group": "P2_1/c", "property": "orbital make-up of the electronic states", "method": {"name": "r²SCAN+rVV10, with Löwdin's projections of the states", "program": "our DFT code", "known_error": "In our tests on 61 crystals, our DFT code and VASP agreed within 0.05 eV on a centre and 1 point on a share nine times in ten, but another choice of orbitals often changes a share by 10 to 60% of itself, and typically moves a centre by 0.1 eV, or by 0.3 for an early metal's d and 0.7 for a metal's p."}, "notes": ["Our DFT code projects the states on free atoms' orbitals, made orthogonal by Löwdin's method, and our own script averages over energy, so counts and shares are approximate.", "A shell's centre is the mean energy of the middle 80% of its filled states, over all its element's atoms, and its marks are the means around their 10% and 90% points. Its count includes its share of the bonds, so a formally empty shell has one too.", "Energies are from the valence-band top, and states are counted down to −12 eV. A shell may have gaps between its marks, so its centre is a mean and needn't be a level. Weight in a distant band can pull a mark far out, and the centre too.", "The shares of the highest filled and the lowest empty state are means over any states that are degenerate with them. Those within 0.3 eV can differ, since a flatter band nearby can outweigh that state.", "The rest of the states lies in shells that aren't named, such as most elements' outer s, or in no orbital, as between the atoms.", "The remaining notes are on the crystal's structure and ground state.", "In a crystal of molecules, the gap in r²SCAN+rVV10 was typically 35 to 45% narrower than by G₀W₀ in our tests."], "caution": "Some of these results are doubtful; see the notes after them.", "structure": {"cell": {"a": 3.876, "b": 13.7, "c": 14.224, "beta": 99.96}, "sites": [["C", "4e", 0.0501, 0.0647, 0.2223], ["C", "4e", 0.1366, 0.5287, 0.6783], ["C", "4e", 0.1609, 0.6948, 0.6793], ["C", "4e", 0.2792, 0.5286, 0.594], ["C", "4e", 0.2983, 0.6939, 0.5952], ["C", "4e", 0.3662, 0.1016, 0.579], ["C", "4e", 0.3856, 0.7131, 0.0509], ["H", "4e", 0.0739, 0.6155, 0.3327], ["H", "4e", 0.1193, 0.5522, 0.2253], ["H", "4e", 0.115, 0.7366, 0.2132], ["H", "4e", 0.1863, 0.0737, 0.5175], ["H", "4e", 0.243, 0.1012, 0.6423], ["H", "4e", 0.2893, 0.0996, 0.2597], ["H", "4e", 0.3301, 0.0397, 0.0602], ["H", "4e", 0.3957, 0.558, 0.9089], ["O", "4e", 0.3596, 0.6341, 0.0884], ["N", "4e", 0.0769, 0.6128, 0.7204], ["N", "4e", 0.3563, 0.6103, 0.5524], ["S", "4e", 0.4639, 0.2274, 0.5586]], "relaxed_in": "r²SCAN+rVV10", "starting_structure": "a measured one from the Crystallography Open Database"}, "values": {"filled_shells": {"C 2p": {"electrons_per_atom": 2.7, "centre_eV": -5.16, "lower_mark_eV": -9.6, "upper_mark_eV": -1.6}, "H 1s": {"electrons_per_atom": 0.7, "centre_eV": -5.5, "lower_mark_eV": -10.9, "upper_mark_eV": -2.8}, "O 2p": {"electrons_per_atom": 4.6, "centre_eV": -3.46, "lower_mark_eV": -6.6, "upper_mark_eV": -0.5}, "N 2p": {"electrons_per_atom": 3.5, "centre_eV": -3.86, "lower_mark_eV": -9.3, "upper_mark_eV": -0.6}, "S 3p": {"electrons_per_atom": 4.0, "centre_eV": -2.33, "lower_mark_eV": -6.9, "upper_mark_eV": -0.2}}, "shares_within_0.3_eV_of_the_valence_band_top_percent": {"S 3p": 31, "N 2p": 27, "C 2p": 17, "O 2p": 14, "H 1s": 4, "the rest": 8}, "shares_within_0.3_eV_of_the_conduction_band_bottom_percent": {"C 2p": 54, "N 2p": 21, "O 2p": 14, "S 3p": 5, "H 1s": 2, "the rest": 3}, "shares_of_the_highest_filled_state_percent": {"S 3p": 45, "N 2p": 19, "O 2p": 13, "C 2p": 12, "H 1s": 4, "the rest": 7}, "shares_of_the_lowest_empty_state_percent": {"C 2p": 59, "N 2p": 16, "O 2p": 15, "S 3p": 5, "H 1s": 3, "the rest": 3}}, "ground_state": {"method": "r²SCAN+rVV10", "program": "our DFT code", "energy_above_hull_meV_per_atom": 225, "magnetic_order": "none"}, "notes_on_the_results": {"notes": ["What a shell has below the lowest energy that is counted, as in the 2s bands of N, O and F, is left out, so its count can be short. That limit may run through a band here, so the marks and centres of H 1s may depend on it.", "The remaining notes are on the crystal's structure and ground state.", "Its volume ends 5% smaller than in the measured structure from which it began. The calculation leaves out thermal and zero-point expansion."]}, "run_times": {"this_property": ["Our DFT code, r²SCAN+rVV10 single point with density of states (76 atoms, 63 k-points, 240-point k-mesh for the density of states): 4.6 min on 16 vCPUs (Intel Xeon)."]}}